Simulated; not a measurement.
{"formula": "Ba2P", "space_group": "Cmce", "property": "magnetic ground state among collinear orders", "method": {"name": "r²SCAN+rVV10", "program": "dft", "known_error": "On metals with no moment on V to Ni or in an f shell in our tests, it told rightly whether a magnet has a net moment or is an antiferromagnet in 4 of 7, gave moments to 7 of 18 that have no magnetic order, and made weak magnets' moments several times too large. Its competing phases and elements may have used any of our builds. Put on one zero, their energies agreed within 0.13 meV per atom in nine of ten, but about one magnetic run in fifty ended in another state."}, "notes": ["The moments are spins alone, and a site's is that within a sphere whose radius is about 0.4 of its atom's shortest bond."], "caution": "Some of these results are doubtful; see the notes after them.", "structure": {"cell": {"a": 4.681, "b": 7.919, "c": 15.888}, "sites": [["Ba", "8f", 0, 0.164, 0.3926], ["P", "4a", 0, 0, 0]], "relaxed_in": "r²SCAN+rVV10", "starting_structure": "a calculated one from the Alexandria database"}, "values": {"magnetic_order": "antiferromagnetic", "kind_of_order_is_decided_in_this_method": true, "net_moment_μB_per_formula_unit": 0.0, "site_moments_μB": {"P": [0.01, -0.01]}, "list_of_orders": [{"order": "the ground state's order (spins opposed in all of the P–P pairs at 4.63 Å and none at 4.66 Å)", "energy_meV_per_magnetic_atom": -39}, {"order": "spins opposed in none of the Ba–Ba pairs at 4.30 Å, half at 4.34 Å and half at 4.63 Å", "energy_meV_per_magnetic_atom": -38}, {"order": "spins opposed in half of the Ba–Ba pairs at 4.63 Å", "energy_meV_per_magnetic_atom": -37}, {"order": "parallel spins", "energy_meV_per_magnetic_atom": 0}]}, "ground_state": {"method": "r²SCAN+rVV10", "program": "dft", "energy_above_hull_meV_per_atom": 23}, "notes_on_the_results": {"notes": ["By their coarse meshes of k-points, the list's energies can be several meV off.", "Spins are opposed in all of the P–P pairs at 4.60 Å and in none at 4.68 Å. Each spin is spread over several atoms or lies between them. The spin density's absolute value adds up to 0.66 μB per formula unit, and the moments within atomic spheres, without their signs, to 0.01. The state that counts as parallel spins has a net moment of 0.82 μB per formula unit. DFT often gives a metal weak moments that the real one lacks, so this one's may not be real.", "This is the lowest state found from 19 collinear starts. The list's distances and energies, per P, are from rougher runs with fewer k-points, on the structure relaxed from parallel spins. With the two compared states relaxed and with the full k-points, this state lies 41 meV per P below parallel spins. Most of the moment lies outside the spheres of the atoms that count as magnetic, so these energies aren't couplings between those atoms' spins. The list leaves out the starts that lost their opposed spins, or that were compared only on other k-points, and some higher states.", "Another opposed order of its spins, which wasn't relaxed, may lie as low, and would have somewhat different moments and bands.", "In a separate calculation of its elastic constants at 0 K, a strain lowered the structure's energy, so it came out mechanically unstable. These values are for it undistorted. That separate calculation had parallel spins, on the nearly identical structure to which they relax."]}}